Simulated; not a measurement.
{"material": "amorphous Si₅₈Ca₁₆Ti₁₅Al₁₁ oxide", "nominal_atomic_percent": {"Al": 3.95, "Ca": 5.75, "O": 64.09, "Si": 20.83, "Ti": 5.39}, "how_its_cells_were_made": "The learned potential PET-MAD-S 1.6 cooled 6 melts of about 101 atoms (starting temperature 3600 to 4400 K) at 78 to 96 K/ps, with its pressure corrected to DFT's, to 45% of their starting temperature, and then to 300 K in a few ps. VASP, in r²SCAN+rVV10 without spin, then relaxed each glass's atoms and volume at 0 K. Springs kept the hot anions from pairing. So fast a quench leaves more disorder than a real glass has, and the composition may really crystallise or unmix.", "cell": "Number 1 of 6. One cell's values scatter about the glass's.", "atoms_in_the_cell": {"Al": 4, "Ca": 6, "O": 64, "Si": 21, "Ti": 5}, "structure": {"method": "A learned potential's quench, last relaxed in r²SCAN+rVV10 by our DFT code.", "cubic_cell_side_angstrom": 10.947, "positions_angstrom": {"Al": [[0.31, 7.25, 0.79], [3.32, 3.3, 6.35], [6.64, 7.67, 3.41], [6.55, 2.1, 0.22]], "Ca": [[8.31, 10.31, 5.98], [5.9, 7.67, 8.71], [4.56, 5.76, 4.09], [0.81, 10.92, 10.1], [1.46, 3.46, 9.34], [5.57, 0.37, 7.91]], "O": [[6.64, 3.16, 7.54], [1.22, 8.44, 5.65], [7.66, 4.81, 9.43], [3.99, 4.41, 2.36], [2.98, 4.29, 10.69], [1.17, 9.07, 8.28], [4.62, 4.46, 5.94], [5.1, 9.7, 9.4], [7.04, 0.72, 1.4], [2.68, 9.24, 10.21], [0.49, 6.25, 6.75], [6.64, 9.36, 7.24], [5.28, 2.69, 1.3], [3.15, 1.84, 2.39], [9.69, 1.25, 10.44], [2.22, 2.98, 5.08], [1.96, 1.75, 10.79], [10.86, 10.59, 6.48], [4.57, 9.66, 5.58], [5.65, 3.35, 10.03], [4.05, 0.22, 0.43], [8.02, 3.05, 0.69], [2.77, 4.36, 7.66], [8.45, 9.91, 10.65], [5.3, 10.58, 3.23], [0.14, 1.48, 4.38], [4.94, 6.19, 10.79], [6.71, 1.01, 5.9], [0.55, 1.48, 8.31], [0.1, 5.72, 1.57], [2.9, 6.36, 5.61], [9.19, 10.93, 8.36], [10.2, 4.07, 10.25], [8.68, 0.23, 3.78], [8.84, 6.14, 6.13], [9.33, 1.67, 6.5], [1.08, 7.18, 10.16], [0.55, 3.84, 3.2], [0.04, 10.15, 3.21], [10.14, 1.59, 2.02], [9.89, 8.33, 7.02], [4.84, 8.02, 3.64], [6.21, 6.62, 2.06], [1.28, 8.26, 1.83], [7.09, 1.09, 9.72], [3.19, 7.21, 8.41], [9.45, 3.84, 7.82], [5.32, 7.24, 6.49], [7.57, 8.94, 2.14], [0.76, 6.36, 4.09], [5.38, 5.39, 8.34], [8.09, 3.82, 5.36], [7.04, 7.75, 10.81], [1.68, 10.81, 1.41], [9.35, 5.38, 3.59], [6.94, 6.11, 4.35], [5.26, 2.68, 4.02], [10.7, 3.71, 5.64], [4.35, 1.94, 6.72], [9.63, 7.89, 0.72], [9.65, 6.26, 8.68], [4.76, 8.62, 0.84], [2.74, 9.73, 3.54], [7.01, 8.79, 4.78]], "Si": [[0.39, 9.1, 6.86], [6.32, 4.14, 8.76], [5.69, 7.28, 0.73], [10.21, 0.63, 3.32], [1.45, 9.65, 2.55], [9.93, 6.7, 7.16], [1.38, 6.82, 5.49], [4.29, 9.52, 3.96], [4.19, 9.7, 10.7], [8.28, 5.39, 4.8], [9.23, 4.74, 9.13], [4.42, 2.85, 2.67], [5.84, 8.68, 6.0], [0.73, 2.97, 4.55], [2.09, 8.02, 9.26], [10.91, 5.35, 3.09], [9.32, 3.28, 6.33], [10.33, 0.84, 7.48], [8.5, 0.33, 9.82], [8.24, 8.6, 0.62], [2.76, 1.04, 1.04]], "Ti": [[9.68, 2.71, 0.63], [3.92, 5.78, 7.21], [4.48, 4.44, 0.41], [5.89, 2.54, 5.85], [7.07, 10.72, 2.8]]}}, "density": {"method": "The volume that VASP's r²SCAN+rVV10 gave after the learned potential's quench.", "known_error": "It was 4% from the measured density (root mean square) in 45 oxide glasses and dense films.", "g_per_cm3": 2.79}, "thermal_conductivity": {"method": "Calculated by the harmonic theory of Allen and Feldman, in r²SCAN+rVV10 without spin, by our plane-wave PAW DFT code. That relaxed the cell's atoms again at its volume, to 0.003 eV/Å, and found its force constants by perturbation theory, at 500 eV and Γ. They were interpolated to 4×4×4 wavevectors, with the long-ranged forces of the Born charges. A mode's diffusivity sums its couplings to the others by the heat flux, and we gave that sum's delta function a Gaussian's standard deviation of 1.4 meV, which is four spacings of the lower half of the modes. The modes have Bose–Einstein statistics, and the structure is frozen at every temperature. Anharmonicity, the long free paths of sound waves, any electrons' heat and a film's interfaces are left out.", "known_error": "It usually reads low, and it failed its check on films. For about 55 bulk oxide glasses at room temperature, it gave a median 0.8 of the measured value, and 0.65 to 1.1 for eight in ten. About a quarter of those were measured as diffusivities, which we multiplied by our own heat capacities. For 19 oxide and nitride films the median was 0.8 too, but that range was 0.5 to 1.6, and it predicted the changes between one laboratory's films no better than assuming none. In–Zn and In–Ga–Zn oxides read 0.45 to 0.75, and no oxide of Hf or Zr could be checked. Other temperatures are nearly unchecked, and the cold values can be much lower still, as Si₃N₄'s was at 100 K.", "at_300_k_w_per_m_k": 0.9, "along_x_y_and_z_at_300_k_w_per_m_k": [0.889, 0.905, 0.905], "by_temperature_w_per_m_k": {"100 K": 0.45, "150 K": 0.629, "200 K": 0.751, "250 K": 0.837, "300 K": 0.9, "400 K": 0.984, "500 K": 1.04, "600 K": 1.07}}, "dielectric_response": {"method": "Perturbation theory in r²SCAN+rVV10 by our DFT code, on a shifted 2×2×2 mesh, with the ions' part from the harmonic modes at Γ. One soft mode can dominate that part in a cell.", "known_error": "These weren't themselves checked against measurements. In 356 oxide cells both constants were a median 2% above those of a method in VASP, whose static constant erred by about 25% against measured oxides. That one was 1.6 to 1.8 times too high for five of nine films with much La or Zr, and only 0.4 to 0.6 of the four highest measured constants, those of Nb₂O₅, SrTa₂O₆, LaLuO₃ and a bismuth borate.", "electronic_dielectric_constant": 2.73, "static_dielectric_constant": 6.93, "mean_born_charges_e": {"Al": 2.81, "Ca": 2.44, "O": -1.79, "Si": 3.29, "Ti": 3.9}}, "run_times": ["r²SCAN+rVV10 relaxation, perturbation theory with a field and Allen–Feldman sums in our DFT code (100 atoms): 419 s on 16 vCPUs (AMD EPYC)."]}